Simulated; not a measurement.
{"material": "amorphous SiO₂/largely crystalline HfO₂ with an oxide layer of 50% Tm and 50% Y", "family": "dipole layers between amorphous silica and largely crystalline hafnia", "design": {"dopant": "Y", "codopant": "Tm", "share": 50}, "added_cations_1e14_per_cm2": {"Tm": 3.63, "Y": 3.63}, "method": "Learned potentials made this structure. NEP89 quenched the two films, and PET-MAD relaxed them, and then, with every mass set to 25 u, melted the middle of the stack at 5000 K, held it at 3200 K for 4.5 ps, cooled it to 1400 K in 9 ps and then to 100 K, and relaxed it. r²SCAN in our DFT code at 500 eV (PAW, Γ point, dipole correction) then relaxed it for up to 12 steps, towards 0.12 eV/Å. Atoms tagged 0 stayed where the potentials put them, and those tagged 2 moved as one body. The undoped stacks' and crystalline oxides' values were calculated beforehand in our DFT code, with the same PAW files. A threshold shift is the vacuum step of a blank, which is the same stack with a layer of HfO₂, less this stack's. The learned potential is poor for open 4f shells, so it melted Lu in place of Tm, and only the DFT relaxation tells the two apart. There Tm is trivalent, with its 4f electrons held in the core, so their levels are left out of the gap.", "check_against_measurements": "This method missed its check: for six elements, differences between mean shifts were 0.32 V off, where 0.25 was allowed and predicting no change gives 0.44. That supports a large change's direction, and not its size. The other quantities are unchecked. No measured shift was compared for Tm. Measured with Y alone, in other stacks: −0.14 V for 0.1 nm of its oxide, and −0.22 V for 0.7 nm (Zheng et al., IEEE Transactions on Electron Devices, 2022).", "limits": "There is no silicon channel, gate metal or fixed charge, and the layer was put at the interface by hand. The potentials have no explicit long-range electrostatics. PET-MAD's energies favour large dipoles more than r²SCAN's do, so it probably exaggerates differences between layers. The slab's free faces can set its gap. The melt's height is fixed by an assumed volume for each oxide, which the added thickness mostly repeats.", "note": "This is one small glass. Its step scatters from glass to glass by 0.6 to 1.2 V, depending on the layer, so only the mean of many is a prediction. A state's shares are as our DFT code divides it among the atoms, and another division would give other shares.", "caution": "Some of these results are doubtful; see the notes after them.", "zero_of_the_shifts": "The blank only adds HfO₂ to HfO₂, which should shift nothing, yet its vacuum step lies 0.26 ± 0.05 V from that of the stack with no layer, for an unknown cause. So the zero of these shifts is unsure by about that much, and those from the blank were mostly more negative than the measured ones.", "threshold_shift_of_all_cells_V": {"mean": -0.305, "standard_error": 0.077, "cells": 127, "mean_from_the_stack_with_no_layer": -0.043}, "r2SCAN": {"vacuum_step_hafnia_less_silica_eV": -2.135, "slab_gap_eV": 3.922, "highest_filled_state_shares": {"O": 0.95, "Si": 0.01, "Hf": 0.02, "Tm": 0.01, "Y": 0.01}, "lowest_empty_state_shares": {"O": 0.49, "Si": 0.01, "Hf": 0.2, "Tm": 0.01, "Y": 0.29}, "threshold_shift_V": 0.475, "largest_force_left_eV_per_angstrom": 0.151, "dopants": {"Tm": {"effective_coordination_number": 4.94, "oxygen_bond_angstrom": 2.2, "share_of_its_oxygens_on_Si": 0.5, "share_of_its_oxygens_on_Hf": 0.44}, "Y": {"effective_coordination_number": 4.7, "oxygen_bond_angstrom": 2.25, "share_of_its_oxygens_on_Si": 0.53, "share_of_its_oxygens_on_Hf": 0.29}}, "Si_O_Si_bridges": 42, "oxygens_on_one_Si": 12, "O_O_bonds": 0}, "structure_from_the_learned_potentials": {"cell_angstrom": [10.5, 10.5, 29.0], "elements": "O O O O O O Si O O O O Si O Si O O O O O O Si Si O O O Si O O Si Si O O Si O O O Si Si O O O Si O Si O Si O O O O O Si Si Si O O Si Si O Si O Si O Si O O O Si O O O Si O Hf Hf O O Hf O Hf Hf O O Hf O O Hf O O O O O Hf Hf Hf O O O O O O Hf O Hf O O O Hf O Hf O Hf Hf Hf O O Hf O O O O O O Hf O O O O O O O O Hf O O O Hf Hf O O Hf Hf O O Tm O O Y O O O Y O Y O Tm O Tm Tm O O O O Y", "tags": "01110010100100101010101110010100001011001011010001100111001001001101110112221122112222222111111122212222122211122111112121111222112112212122211111111111111111111111", "positions_angstrom": [[5.513, 0.102, 5.419], [9.871, 0.683, 9.847], [8.541, 7.125, 12.552], [6.091, 6.994, 10.278], [1.048, 9.253, 6.182], [4.401, 6.578, 8.307], [4.32, 3.613, 9.525], [0.268, 1.223, 5.378], [3.27, 4.07, 13.009], [9.171, 1.807, 7.364], [7.974, 6.078, 5.25], [0.454, 2.475, 15.161], [6.774, 4.021, 6.228], [9.333, 6.546, 7.991], [6.396, 1.618, 12.404], [2.059, 8.61, 8.496], [9.732, 9.072, 11.403], [5.366, 3.629, 8.31], [9.353, 6.659, 9.556], [2.837, 3.448, 8.869], [5.065, 7.71, 9.248], [8.251, 4.642, 6.028], [4.462, 4.932, 10.452], [7.246, 9.556, 12.468], [1.857, 2.631, 11.202], [6.03, 10.327, 8.433], [4.247, 4.987, 6.265], [6.354, 0.405, 9.894], [10.263, 1.562, 8.516], [2.353, 8.591, 10.097], [8.074, 7.434, 7.437], [4.642, 2.486, 6.011], [9.298, 1.867, 5.744], [9.106, 3.44, 5.306], [0.399, 0.633, 12.441], [2.879, 0.58, 5.918], [5.49, 1.125, 11.069], [1.611, 0.399, 13.538], [4.71, 0.629, 7.892], [7.489, 8.835, 5.323], [5.882, 1.878, 19.948], [4.408, 0.924, 6.302], [1.786, 7.478, 11.135], [2.166, 2.921, 12.763], [7.22, 0.104, 7.379], [5.632, 5.786, 11.266], [5.75, 8.758, 8.196], [9.016, 5.047, 7.418], [2.831, 7.26, 6.362], [0.794, 3.182, 13.676], [1.659, 9.982, 10.56], [1.318, 0.357, 6.298], [1.547, 7.996, 7.089], [1.496, 3.599, 9.93], [9.183, 9.018, 14.096], [1.095, 4.967, 10.679], [7.268, 7.373, 6.003], [4.265, 6.544, 6.685], [4.834, 10.422, 11.979], [5.257, 3.793, 6.697], [1.049, 0.831, 7.835], [6.091, 0.04, 13.06], [5.643, 7.14, 6.043], [7.098, 10.354, 5.768], [4.644, 2.352, 10.52], [3.973, 8.499, 10.155], [0.276, 7.023, 7.371], [0.166, 10.389, 11.02], [4.874, 6.285, 12.634], [0.252, 3.002, 9.085], [8.124, 0.929, 5.106], [8.64, 8.756, 12.611], [1.502, 3.328, 16.091], [0.456, 1.886, 23.463], [0.457, 7.141, 23.462], [5.709, 3.039, 23.885], [9.415, 7.107, 19.384], [5.518, 3.358, 18.635], [9.21, 8.29, 23.886], [9.208, 9.726, 22.358], [0.319, 0.636, 19.702], [9.09, 9.858, 20.158], [2.202, 8.288, 23.888], [7.456, 7.142, 23.467], [7.456, 0.637, 21.877], [3.956, 0.636, 21.875], [2.207, 4.475, 22.365], [5.707, 8.29, 23.894], [9.207, 5.848, 23.835], [5.717, 4.701, 20.222], [5.668, 9.917, 20.266], [2.106, 7.275, 19.61], [5.727, 8.678, 18.697], [2.332, 8.74, 18.274], [8.994, 8.66, 18.22], [4.101, 10.081, 18.126], [7.46, 3.363, 22.07], [3.957, 5.888, 21.88], [0.46, 5.879, 21.882], [0.407, 9.64, 18.245], [0.458, 3.354, 22.073], [3.956, 7.139, 23.466], [5.704, 0.599, 23.832], [2.206, 9.724, 22.357], [1.334, 1.843, 18.546], [0.457, 8.603, 22.063], [2.209, 5.846, 23.836], [5.708, 4.479, 22.361], [2.025, 9.385, 13.744], [4.035, 0.762, 19.836], [9.348, 5.154, 15.834], [5.706, 9.727, 22.362], [9.21, 4.477, 22.364], [7.455, 5.943, 19.635], [1.042, 5.001, 18.019], [9.164, 4.776, 20.217], [2.38, 3.37, 17.969], [7.322, 10.008, 18.124], [2.205, 3.036, 23.893], [7.038, 2.235, 17.644], [3.957, 3.362, 22.076], [6.992, 4.776, 17.965], [2.247, 4.761, 20.272], [3.866, 6.125, 19.791], [4.188, 7.53, 17.959], [9.206, 0.596, 23.83], [3.958, 8.61, 22.077], [0.456, 0.63, 21.878], [9.404, 7.994, 16.443], [9.258, 1.872, 19.585], [7.456, 5.889, 21.882], [4.019, 4.913, 18.16], [7.915, 3.762, 16.256], [9.207, 3.038, 23.89], [5.705, 5.848, 23.834], [5.666, 7.191, 20.061], [7.457, 1.893, 23.459], [0.427, 5.751, 19.76], [7.456, 8.61, 22.076], [2.205, 0.594, 23.829], [3.956, 1.889, 23.461], [7.61, 0.885, 19.669], [2.268, 10.128, 20.147], [1.683, 7.799, 16.689], [1.056, 5.67, 15.938], [6.714, 4.728, 11.809], [0.625, 6.783, 14.11], [4.832, 5.992, 16.419], [7.228, 7.439, 18.11], [2.778, 1.504, 13.32], [9.442, 2.528, 15.698], [8.474, 6.793, 14.801], [6.586, 2.829, 15.057], [5.623, 3.996, 13.451], [4.319, 2.67, 16.994], [5.726, 1.301, 16.204], [0.869, 0.856, 14.983], [10.317, 6.563, 11.266], [0.531, 8.783, 15.136], [5.816, 10.443, 14.608], [6.632, 5.443, 15.188], [3.179, 5.841, 15.174], [3.639, 2.621, 19.423], [2.741, 6.294, 13.0]]}, "structure_after_r2SCAN": {"cell_angstrom": [10.5, 10.5, 29.0], "elements": "O O O O O O Si O O O O Si O Si O O O O O O Si Si O O O Si O O Si Si O O Si O O O Si Si O O O Si O Si O Si O O O O O Si Si Si O O Si Si O Si O Si O Si O O O Si O O O Si O Hf Hf O O Hf O Hf Hf O O Hf O O Hf O O O O O Hf Hf Hf O O O O O O Hf O Hf O O O Hf O Hf O Hf Hf Hf O O Hf O O O O O O Hf O O O O O O O O Hf O O O Hf Hf O O Hf Hf O O Tm O O Y O O O Y O Y O Tm O Tm Tm O O O O Y", "tags": "01110010100100101010101110010100001011001011010001100111001001001101110112221122112222222111111122212222122211122111112121111222112112212122211111111111111111111111", "positions_angstrom": [[5.513, 0.102, 5.419], [9.886, 0.638, 9.837], [8.428, 7.004, 12.424], [6.138, 6.936, 10.242], [1.048, 9.253, 6.182], [4.401, 6.578, 8.307], [4.321, 3.62, 9.514], [0.268, 1.223, 5.378], [3.502, 3.687, 12.805], [9.171, 1.807, 7.364], [7.974, 6.078, 5.25], [0.721, 2.11, 15.052], [6.774, 4.021, 6.228], [9.333, 6.546, 7.991], [6.339, 1.47, 12.374], [2.059, 8.61, 8.496], [9.741, 8.955, 11.372], [5.366, 3.629, 8.31], [9.413, 6.556, 9.561], [2.837, 3.448, 8.869], [5.096, 7.685, 9.244], [8.251, 4.642, 6.028], [4.434, 4.941, 10.471], [7.245, 9.455, 12.28], [1.883, 2.376, 11.086], [6.03, 10.327, 8.433], [4.247, 4.987, 6.265], [6.427, 0.456, 9.848], [10.263, 1.562, 8.516], [2.373, 8.532, 10.069], [8.074, 7.434, 7.437], [4.642, 2.486, 6.011], [9.298, 1.867, 5.744], [9.106, 3.44, 5.306], [0.414, 0.456, 12.45], [2.879, 0.58, 5.918], [5.474, 1.089, 10.984], [1.758, 0.103, 13.362], [4.71, 0.629, 7.892], [7.489, 8.835, 5.323], [6.063, 1.622, 19.605], [4.408, 0.924, 6.302], [1.79, 7.35, 10.986], [2.322, 2.615, 12.626], [7.22, 0.104, 7.379], [5.707, 5.736, 11.256], [5.75, 8.758, 8.196], [9.016, 5.047, 7.418], [2.831, 7.26, 6.362], [0.987, 2.892, 13.588], [1.67, 9.905, 10.565], [1.318, 0.357, 6.298], [1.547, 7.996, 7.089], [1.533, 3.489, 9.944], [9.095, 8.806, 14.047], [1.283, 4.809, 10.865], [7.268, 7.373, 6.003], [4.265, 6.544, 6.685], [4.814, 10.305, 11.763], [5.257, 3.793, 6.697], [1.049, 0.831, 7.835], [6.027, -0.168, 12.878], [5.643, 7.14, 6.043], [7.098, 10.354, 5.768], [4.662, 2.356, 10.5], [3.991, 8.432, 10.162], [0.276, 7.023, 7.371], [0.161, 10.291, 10.988], [4.939, 6.246, 12.601], [0.238, 3.004, 9.113], [8.124, 0.929, 5.106], [8.592, 8.622, 12.526], [1.746, 3.022, 15.92], [0.645, 1.605, 23.035], [0.646, 6.86, 23.033], [5.898, 2.758, 23.457], [9.567, 6.892, 19.087], [5.735, 3.105, 18.268], [9.399, 8.01, 23.458], [9.396, 9.445, 21.93], [0.504, 0.338, 19.289], [9.245, 9.564, 19.712], [2.391, 8.008, 23.46], [7.645, 6.862, 23.038], [7.645, 0.356, 21.449], [4.145, 0.356, 21.447], [2.396, 4.194, 21.937], [5.896, 8.009, 23.466], [9.396, 5.568, 23.407], [5.864, 4.484, 19.809], [5.861, 9.675, 19.837], [2.282, 7.017, 19.187], [5.93, 8.404, 18.312], [2.527, 8.486, 17.849], [9.185, 8.355, 17.82], [4.359, 9.869, 17.673], [7.649, 3.082, 21.642], [4.146, 5.607, 21.452], [0.649, 5.599, 21.454], [0.58, 9.354, 17.804], [0.647, 3.073, 21.644], [4.145, 6.858, 23.038], [5.893, 0.318, 23.404], [2.395, 9.443, 21.928], [1.638, 1.571, 18.312], [0.646, 8.323, 21.635], [2.398, 5.566, 23.408], [5.897, 4.198, 21.932], [2.137, 9.078, 13.443], [4.206, 0.545, 19.405], [9.366, 4.722, 15.249], [5.895, 9.446, 21.934], [9.399, 4.196, 21.936], [7.682, 5.666, 19.241], [1.114, 4.798, 17.614], [9.377, 4.522, 19.814], [2.56, 3.216, 17.783], [7.492, 9.717, 17.634], [2.394, 2.755, 23.465], [7.278, 1.862, 17.424], [4.146, 3.081, 21.647], [7.376, 4.393, 17.694], [2.425, 4.474, 19.784], [4.09, 5.879, 19.357], [4.354, 7.305, 17.627], [9.395, 0.315, 23.402], [4.147, 8.33, 21.649], [0.645, 0.349, 21.45], [9.724, 7.384, 16.189], [9.465, 1.578, 19.201], [7.645, 5.608, 21.454], [4.233, 4.702, 17.684], [8.166, 3.305, 16.032], [9.396, 2.757, 23.462], [5.894, 5.567, 23.406], [5.859, 6.953, 19.685], [7.646, 1.612, 23.031], [0.603, 5.563, 19.355], [7.645, 8.33, 21.647], [2.394, 0.313, 23.4], [4.145, 1.608, 23.033], [7.786, 0.625, 19.222], [2.477, 9.819, 19.725], [1.966, 7.52, 16.261], [1.018, 5.325, 15.497], [6.754, 4.61, 11.714], [0.567, 6.528, 13.658], [4.633, 5.945, 15.833], [7.43, 7.144, 17.716], [2.929, 1.183, 13.114], [9.741, 2.109, 15.678], [8.376, 6.481, 14.609], [6.834, 2.434, 14.877], [5.779, 3.645, 13.328], [4.571, 2.3, 16.755], [5.906, 0.832, 16.07], [1.155, 0.515, 14.88], [10.346, 6.454, 11.335], [0.625, 8.416, 14.782], [5.715, 10.07, 14.398], [6.498, 5.198, 14.956], [3.016, 5.482, 14.684], [3.883, 2.446, 19.139], [2.82, 5.873, 12.476]]}, "notes_on_the_results": {"known_limit": "Where our DFT code holds a lanthanide's 4f shell in the core, it uses pslibrary's PAW files with an added f projector. That projector was set by agreement with VASP, so a repeat in VASP isn't wholly independent. "}, "run_times": ["melt and quench of 2 cells with the learned potential PET-MAD, 64 runs (164 atoms): 2,358 to 5,002 s each on 4 vCPUs (AMD EPYC, Intel Xeon).", "r²SCAN relaxation in our DFT code, 128 runs (164 atoms): 153 to 1,364 s each on 16 vCPUs (AMD EPYC, Intel Xeon).", "HSE06 single point in our DFT code, 4 runs (164 atoms): 832 to 1,126 s each on 16 vCPUs (AMD EPYC, Intel Xeon)."]}